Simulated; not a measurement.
{"formula": "ZrNiRuAl", "space_group": "F-43m", "property": "magnetic moments under pressure", "method": {"name": "r²SCAN, from cells of slightly less and more volume with the shape and atoms relaxed, at 0 K", "program": "dft", "known_error": "In our tests of r²SCAN on three strongly magnetic metals, the net moment's fall with pressure was within 12% of the measured one in two of them, but three times too small in YFe₂, and in 29 crystals whose d ln m/d ln V was 1 or more, another meta-GGA found no magnetic order in half, and typically differed by a factor of two in the rest."}, "caution": "The crystal's structure or ground state is in some doubt; see the notes after the results.", "values": {"log_moment_slope_with_log_volume": 6.16, "hydrostatic_bulk_modulus_GPa": 176}, "structure": {"cell": {"a": 6.193}, "sites": [["Zr", "4a", 0, 0, 0], ["Ni", "4c", 0.25, 0.25, 0.25], ["Ru", "4d", 0.75, 0.75, 0.75], ["Al", "4b", 0.5, 0.5, 0.5]], "relaxed_in": "r²SCAN", "starting_structure": "a calculated one from the Alexandria database"}, "ground_state": {"method": "r²SCAN", "program": "dft", "energy_above_hull_meV_per_atom": 71, "magnetic_order": "ferromagnetic"}, "notes_on_the_results": {"notes": ["With 2% less and more volume (steps of 0.02 in ln V), and the shape and atoms relaxed, in the same magnetic order, the pressure changes by +3.67 and −3.36 GPa, which is a bulk modulus of 176 GPa.", "The integral of the spin density's size, which is 0.20 μB per atom, changes by −12.87% when squeezed and by +11.77% when stretched, so d ln m/d ln V is 6.16. The net moment changes by −0.082 and +0.073 μB per formula unit.", "The remaining notes are on the crystal's structure and ground state.", "DFT often gives a metal weak moments that the real one lacks, so this one's may not be real."]}, "run_times": {"this_property": ["r²SCAN relaxation in a fixed cell, 3 runs (4 atoms, 15×15×15 k-mesh, spin-polarised, 1 step): 4 to 10 s each on 16 vCPUs, summing to 23 s."]}}